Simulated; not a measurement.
{"property": "hyperfine couplings of a paramagnetic defect, as ESR and ENDOR would see them", "host": "α-Al₂O₃", "formula": "Al2O3", "defect": "Mg on a site of Al next to Si on a site of Al", "symbol": "Mg_Al–Si_Al", "charge": 1, "spin_S": "1/2", "method": "Every coupling is calculated by DFT, and not measured, in the plane-wave PAW program VASP 6.6.1 (a patched build), with the tensors as in Szász, Hornos, Marsman and Gali (Phys. Rev. B 88, 075202). Each is under its method's name: the screened hybrid HSE06; DD-PBE0, an unscreened hybrid with a share of 1/ε∞ = 0.322 of exact exchange (with ε∞ from r²SCAN in our DFT code); the meta-GGA r²SCAN; or the GGA PBEsol. With less exact exchange a trapped carrier tends to spread further. The cell has 190 sites, on r²SCAN's lattice from our DFT code, with the Γ point alone, a cutoff of 405 eV and the PAW files Al_GW, Mg_pv, O and Si_GW. The starting structure and the spin came from an earlier search over sites, shapes and spins, in r²SCAN and HSE06 in our DFT code. HSE06 relaxed it at that spin, aiming at forces under 0.05 eV/Å. Each method was then made self-consistent at that one structure and spin, from HSE06's orbitals. The contact term includes VASP's perturbative term for the core's polarisation at O, which VASP finds with a GGA's potential in every method. It leaves out the frozen core's polarisation at Al, Mg and Si. The calculation is scalar-relativistic, with no spin–orbit coupling, and so has no g shift and no orbital term. It has no vibrations either. Nuclear spins, moments and abundances are from EasySpin's table, after Stone (IAEA INDC(NDS)-0658 and 0650).", "lab_check": "For nuclei other than transition-metal guests' own, the method passed its check against 73 measured couplings of 45 centres: HSE06's median error in a coupling's size was 7%, with 65 within 30%. DD-PBE0's was 7%, r²SCAN's 10% and PBEsol's 19%. HSE06's median error in 16 measured quadrupole couplings' sizes was 8%, and 58 of 71 centres had the point group of their source's model. Signs weren't checked, and many of the measured values were read from abstracts or from others' tables. Another 8 measured centres have no finished calculation.", "known_error": "In tests in HSE06 on a few centres, the largest coupling of the atom with the most spin changed by up to 7% in a cell twice as large (5 centres, in SiC, AlN, Si₃N₄ and HfO₂), by up to 3% with a higher cutoff and finer grids (9 centres), and by under 1% when relaxed further (10). In the first two of those tests, weaker couplings changed by up to 11% and 6%. All of those were at the Γ point. For five more centres in smaller cells of InGaZnO₄, In₂O₃ and ZnO, three of them at a mean-value point, the higher cutoff and finer grids changed none by over 4%. In narrower gaps the spin reaches further, and the errors are larger: for Se⁺ in Si, in PBEsol, 512 sites on a mesh changed the nearest Si's coupling by about 20%, and a weaker one by over a factor of two. Each PAW file was tested on a few small radicals or free ions, against all-electron X2C in PySCF in the same functional, with the coupling's operator by our own code. Each isotope below has VASP's error in a for the worst test with s-like spin, and for the worst with pure p or d spin, whose a comes from polarisation alone, where there was such a test. Those errors are percentages of the all-electron HSE06 value, and a positive one lies on the side away from zero. With p or d spin, much of r²SCAN's and PBEsol's difference from HSE06 in a is this error in the core's treatment, so b and the atoms' spins compare the functionals more fairly. The field gradients weren't tested in that way. Quadrupole couplings of B, Zn, Ga, Ge and In may be somewhat off. Searching 61 defects again, with three times the random moves, found a lower state at 7 of their 183 stable charges (4%).", "definitions": "Couplings are for H = S·A·I, with the state's whole spin S, and include the sign of the isotope's magnetic moment. The isotropic part a is the contact term. The axial part b is half of the dipolar principal value of largest size, so an axial tensor has a + 2b along its axis and a − b across it. At g = 2, 28.0 MHz splits a line by 1 mT. Vzz is the electric field gradient's principal value of largest size, and η is |Vxx − Vyy|/|Vzz|. In the methods other than HSE06, b and Vzz are from the principal values whose axes lie nearest to HSE06's. An atom's spin is the net spin, in electrons, of all the space that is nearer to it than to any other atom, so a vacancy's is shared among its neighbours. The parts by angular momentum are those within its PAW sphere, which misses much of a diffuse orbital and can take in some of a neighbour's. Places are in Å from the defect's middle. They and the axes are in the Cartesian frame of the primitive cell below. A small v is a vacancy.", "notes": ["The quadrupole coupling of Al may be somewhat too small, through its PAW file."], "structure_in_HSE06": {"in_words": "One Si lies on a 6-fold site of Al, with 6 O at 1.76 to 1.89 Å. One Mg lies on a 6-fold site of Al, with 6 O at 1.93 to 2.33 Å. Those two atoms are 3.35 Å apart.", "atoms_as_element_x_y_z_spin": ["Si 0.00 -1.35 -0.99 0.00", "Mg 0.00 1.35 0.99 0.00", "O 0.72 -2.72 -1.84 0.00", "O -1.54 -1.27 -1.87 0.00", "O -0.73 -0.24 0.19 0.00", "O 0.86 -0.03 -1.82 0.00", "O -0.69 -2.60 0.23 0.00", "O 1.43 -1.33 0.24 0.00", "O 1.79 1.55 0.26 0.01", "O -0.95 2.89 0.28 0.02", "O 0.76 0.14 2.49 0.00", "O -1.44 1.45 2.50 0.02", "O 0.87 2.81 2.60 0.71"]}, "spin_on_all_atoms_by_element": {"HSE06": {"Al": -0.02, "Mg": 0.0, "O": 1.02, "Si": 0.0}, "DD-PBE0": {"Al": -0.02, "Mg": 0.0, "O": 1.02, "Si": 0.0}, "r²SCAN": {"Al": -0.02, "Mg": 0.0, "O": 1.02, "Si": 0.0}, "PBEsol": {"Al": -0.01, "Mg": 0.0, "O": 1.0, "Si": 0.0}}, "isotopes": {"²⁵Mg": {"I": "5/2", "γ/2π_MHz/T": -2.608, "Q_barn": 0.199, "natural_abundance_percent": 10.0, "tests_on_radicals": {"with s-like spin": {"all_electron_a_in_HSE06_MHz": -177, "VASP's_error_percent": {"HSE06": 0, "r²SCAN": -6, "PBEsol": 0}}, "VASP's_error_in_b_in_HSE06_percent": 1}}, "²⁹Si": {"I": "1/2", "γ/2π_MHz/T": -8.465, "natural_abundance_percent": 4.6832, "tests_on_radicals": {"with s-like spin": {"all_electron_a_in_HSE06_MHz": -416, "VASP's_error_percent": {"HSE06": 1, "r²SCAN": -5, "PBEsol": 2}}, "with pure p spin": {"all_electron_a_in_HSE06_MHz": -145, "VASP's_error_percent": {"HSE06": 3, "r²SCAN": -15, "PBEsol": 8}}, "VASP's_error_in_b_in_HSE06_percent": -1}}, "¹⁷O": {"I": "5/2", "γ/2π_MHz/T": -5.774, "Q_barn": -0.0256, "natural_abundance_percent": 0.038, "tests_on_radicals": {"with s-like spin": {"all_electron_a_in_HSE06_MHz": -275, "VASP's_error_percent": {"HSE06": 3, "r²SCAN": 15, "PBEsol": 6}}, "with pure p spin": {"all_electron_a_in_HSE06_MHz": -58.8, "VASP's_error_percent": {"HSE06": 5, "r²SCAN": 69, "PBEsol": 19}}, "VASP's_error_in_b_in_HSE06_percent": 2}}, "²⁷Al": {"I": "5/2", "γ/2π_MHz/T": 11.103, "Q_barn": 0.1466, "natural_abundance_percent": 100.0, "tests_on_radicals": {"with s-like spin": {"all_electron_a_in_HSE06_MHz": 640, "VASP's_error_percent": {"HSE06": -1, "r²SCAN": -5, "PBEsol": 0}}, "with pure p spin": {"all_electron_a_in_HSE06_MHz": -118, "VASP's_error_percent": {"HSE06": 4, "r²SCAN": 11, "PBEsol": -4}}, "VASP's_error_in_b_in_HSE06_percent": 0}}}, "about_the_shells": "No symmetry was imposed on the runs. The approximate point group has those of the crystal's operations that keep the nearby atoms within 0.07 Å (0.2 Å in a flexible network, if its bonds match), and the main spins and their couplings within 15%, in HSE06 or on a mesh if one was run. Spins and tensors are averaged over it, since the supercell and its k-point often have less symmetry than the defect. Where they split like nuclei by more than that, the group found is too low. A shell is the nuclei of one element that lie about as far from the defect's middle and whose principal values match within about 5% of the largest, by symmetry or by chance. Its values are their mean, and its place, neighbours and axis are those of one of them. Only the defect's own atoms, those with the most spin and the most strongly coupled are given, and none that lies nearly as close to the defect's image in the next cell. The values are for one frozen structure, whose spin can be gathered on fewer atoms than ESR finds. A real centre that hops or tunnels between like distortions shows their average, and one on another of the host's sites may differ.", "approximate_point_group": "C1", "shells": [{"nucleus": "²⁵Mg", "count": 1, "role": "the defect's own", "place_Å": "0.00 1.35 0.99", "from_the_nearest_atom_with_the_most_spin_Å": 2.33, "neighbours": "6 O at 1.93 to 2.33 Å", "spin_on_each_atom": {"HSE06": 0.004, "DD-PBE0": 0.004, "r²SCAN": 0.003, "PBEsol": 0.004}, "spin_in_its_sphere_in_HSE06": {"s": -0.001, "d": 0.001}, "isotropic_a_MHz": {"HSE06": 2.36, "DD-PBE0": 2.36, "r²SCAN": 1.94, "PBEsol": 1.26}, "axial_b_MHz": {"HSE06": -0.41, "DD-PBE0": -0.45, "r²SCAN": -0.32, "PBEsol": -0.28}, "principal_values_in_HSE06_MHz": [2.77, 2.77, 1.53], "axis_of_b_in_HSE06": "0.35 0.61 0.71", "quadrupole_coupling_eQVzz/h_MHz": {"HSE06": 9.86, "DD-PBE0": 10.1, "r²SCAN": 9.24, "PBEsol": 8.09}, "η_in_HSE06": 0.28}, {"nucleus": "²⁹Si", "count": 1, "role": "the defect's own", "place_Å": "0.00 -1.35 -0.99", "from_the_nearest_atom_with_the_most_spin_Å": 5.56, "neighbours": "6 O at 1.76 to 1.89 Å", "spin_on_each_atom": {"HSE06": 0.0, "DD-PBE0": 0.0, "r²SCAN": 0.0, "PBEsol": 0.0}, "isotropic_a_MHz": {"HSE06": 0.04, "DD-PBE0": 0.04, "r²SCAN": 0.08, "PBEsol": 0.12}, "axial_b_MHz": {"HSE06": -0.08, "DD-PBE0": -0.08, "r²SCAN": -0.07, "PBEsol": -0.06}, "principal_values_in_HSE06_MHz": [-0.12, 0.12, 0.11], "axis_of_b_in_HSE06": "0.17 0.77 0.61"}, {"nucleus": "¹⁷O", "count": 1, "role": "the one with the most spin in HSE06", "place_Å": "0.87 2.81 2.60", "neighbours": "3 Al at 1.87 to 2.05 Å and 1 Mg at 2.33 Å", "spin_on_each_atom": {"HSE06": 0.705, "DD-PBE0": 0.762, "r²SCAN": 0.585, "PBEsol": 0.469}, "spin_in_its_sphere_in_HSE06": {"s": 0.011, "p": 0.582}, "isotropic_a_MHz": {"HSE06": -49.8, "DD-PBE0": -56.5, "r²SCAN": -78.0, "PBEsol": -24.2}, "core's_part_of_a_in_HSE06_MHz": 92.5, "axial_b_MHz": {"HSE06": -110, "DD-PBE0": -118, "r²SCAN": -92.3, "PBEsol": -72.2}, "principal_values_in_HSE06_MHz": [-270, 60.4, 60.1], "axis_of_b_in_HSE06": "0.57 0.17 0.80", "quadrupole_coupling_eQVzz/h_MHz": {"HSE06": -12.0, "DD-PBE0": -13.2, "r²SCAN": -9.46, "PBEsol": -6.84}, "η_in_HSE06": 0.22}, {"nucleus": "¹⁷O", "count": 1, "place_Å": "1.48 4.14 4.58", "from_the_nearest_atom_with_the_most_spin_Å": 2.47, "neighbours": "4 Al at 1.88 to 2.04 Å", "spin_on_each_atom": {"HSE06": 0.169, "DD-PBE0": 0.142, "r²SCAN": 0.184, "PBEsol": 0.179}, "spin_in_its_sphere_in_HSE06": {"s": 0.004, "p": 0.149}, "isotropic_a_MHz": {"HSE06": -21.4, "DD-PBE0": -22.7, "r²SCAN": -27.7, "PBEsol": -12.0}, "core's_part_of_a_in_HSE06_MHz": 24.4, "axial_b_MHz": {"HSE06": -29.2, "DD-PBE0": -25.1, "r²SCAN": -31.1, "PBEsol": -28.9}, "principal_values_in_HSE06_MHz": [-79.8, 7.9, 7.8], "axis_of_b_in_HSE06": "0.18 0.60 0.78", "quadrupole_coupling_eQVzz/h_MHz": {"HSE06": -1.32, "DD-PBE0": -1.06, "r²SCAN": -1.48, "PBEsol": -1.38}, "η_in_HSE06": 0.8}, {"nucleus": "²⁷Al", "count": 1, "place_Å": "-0.04 4.27 3.34", "from_the_nearest_atom_with_the_most_spin_Å": 1.87, "neighbours": "6 O at 1.83 to 1.98 Å", "spin_on_each_atom": {"HSE06": -0.009, "DD-PBE0": -0.009, "r²SCAN": -0.007, "PBEsol": -0.004}, "spin_in_its_sphere_in_HSE06": {"s": -0.003, "p": -0.005, "d": -0.002}, "isotropic_a_MHz": {"HSE06": -23.9, "DD-PBE0": -24.7, "r²SCAN": -20.4, "PBEsol": -16.1}, "axial_b_MHz": {"HSE06": 0.94, "DD-PBE0": 1.06, "r²SCAN": 0.59, "PBEsol": 0.42}, "principal_values_in_HSE06_MHz": [-25.1, -24.6, -22.0], "axis_of_b_in_HSE06": "-0.36 0.79 0.49", "quadrupole_coupling_eQVzz/h_MHz": {"HSE06": -2.31, "DD-PBE0": -2.41, "r²SCAN": -2.25, "PBEsol": -2.56}, "η_in_HSE06": 0.37}, {"nucleus": "²⁷Al", "count": 1, "place_Å": "2.49 2.79 1.53", "from_the_nearest_atom_with_the_most_spin_Å": 1.94, "neighbours": "6 O at 1.85 to 1.95 Å", "spin_on_each_atom": {"HSE06": -0.005, "DD-PBE0": -0.005, "r²SCAN": -0.005, "PBEsol": -0.003}, "spin_in_its_sphere_in_HSE06": {"s": -0.002, "p": -0.004, "d": -0.001}, "isotropic_a_MHz": {"HSE06": -14.9, "DD-PBE0": -15.5, "r²SCAN": -13.9, "PBEsol": -11.2}, "axial_b_MHz": {"HSE06": 0.96, "DD-PBE0": 1.03, "r²SCAN": 0.67, "PBEsol": 0.54}, "principal_values_in_HSE06_MHz": [-15.9, -15.8, -13.0], "axis_of_b_in_HSE06": "0.83 -0.03 -0.56", "quadrupole_coupling_eQVzz/h_MHz": {"HSE06": 4.28, "DD-PBE0": 4.58, "r²SCAN": 3.49, "PBEsol": 2.95}, "η_in_HSE06": 0.51}, {"nucleus": "¹⁷O", "count": 1, "place_Å": "-1.44 1.45 2.50", "from_the_nearest_atom_with_the_most_spin_Å": 2.68, "neighbours": "3 Al at 1.85 to 1.92 Å and 1 Mg at 2.09 Å", "spin_on_each_atom": {"HSE06": 0.024, "DD-PBE0": 0.02, "r²SCAN": 0.032, "PBEsol": 0.037}, "spin_in_its_sphere_in_HSE06": {"s": 0.001, "p": 0.022}, "isotropic_a_MHz": {"HSE06": -2.67, "DD-PBE0": -3.07, "r²SCAN": -3.95, "PBEsol": -1.44}, "core's_part_of_a_in_HSE06_MHz": 3.5, "axial_b_MHz": {"HSE06": -4.56, "DD-PBE0": -4.08, "r²SCAN": -5.74, "PBEsol": -6.19}, "principal_values_in_HSE06_MHz": [-11.8, 1.92, 1.87], "axis_of_b_in_HSE06": "0.87 0.49 0.08", "quadrupole_coupling_eQVzz/h_MHz": {"HSE06": 3.09, "DD-PBE0": 3.08, "r²SCAN": 2.99, "PBEsol": 2.9}, "η_in_HSE06": 0.18}, {"nucleus": "²⁷Al", "count": 1, "place_Å": "-0.01 1.38 3.78", "from_the_nearest_atom_with_the_most_spin_Å": 2.05, "neighbours": "6 O at 1.83 to 2.05 Å", "spin_on_each_atom": {"HSE06": -0.005, "DD-PBE0": -0.005, "r²SCAN": -0.005, "PBEsol": -0.003}, "spin_in_its_sphere_in_HSE06": {"s": -0.001, "p": -0.002, "d": -0.001}, "isotropic_a_MHz": {"HSE06": -9.24, "DD-PBE0": -9.38, "r²SCAN": -8.58, "PBEsol": -7.61}, "axial_b_MHz": {"HSE06": 0.85, "DD-PBE0": 0.95, "r²SCAN": 0.58, "PBEsol": 0.4}, "principal_values_in_HSE06_MHz": [-10.3, -9.9, -7.54], "axis_of_b_in_HSE06": "0.38 0.72 -0.58", "quadrupole_coupling_eQVzz/h_MHz": {"HSE06": 3.47, "DD-PBE0": 3.66, "r²SCAN": 2.96, "PBEsol": 2.71}, "η_in_HSE06": 0.66}], "agreement_between_methods": {"about": "Each is against HSE06. The overlap is 1 − Σ|s − s′|/Σ(|s| + |s′|) over all atoms, and is 1 where their spins are the same. The counts and the mean are over the shells above that have a principal value of 5 MHz or more in HSE06, and the mean is of the changes' sizes, in the principal value whose axis lies nearest to that of HSE06's largest.", "DD-PBE0": {"overlap_of_the_atoms'_spins": 0.94, "shells_with_the_same_sign_of_a": "6 of 6", "same_strongest_shell": true, "mean_change_in_the_largest_principal_value_percent": 5}, "r²SCAN": {"overlap_of_the_atoms'_spins": 0.88, "shells_with_the_same_sign_of_a": "6 of 6", "same_strongest_shell": true, "mean_change_in_the_largest_principal_value_percent": 13}, "PBEsol": {"overlap_of_the_atoms'_spins": 0.77, "shells_with_the_same_sign_of_a": "6 of 6", "same_strongest_shell": true, "mean_change_in_the_largest_principal_value_percent": 25}}, "host_crystal": {"space_group": "R-3c", "primitive_cell_Å": ["-4.7596 0.0000 0.0000", "2.3798 -4.1219 0.0000", "-2.3798 1.3740 4.3321"], "supercell_matrix": [[-2, -3, -1], [0, 2, -1], [3, 0, -1]], "nearest_image_Å": 12.7}, "run_times": ["a rough start in PBEsol or PBEsol+U, an HSE06 relaxation, and the couplings in HSE06 and then in the three other methods, in VASP (190 atoms): 4,550 s on 16 vCPUs (Intel Xeon)."]}